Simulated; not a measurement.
{"formula": "Ti2Mn2CoIrSi2", "space_group": "P-4m2", "property": "surface energy and band edges", "of": {"face": "(0 0 1)", "terminations": ["MnCo, with TiSi at 1.41 Å beneath it as cut", "TiSi, with MnIr at 1.49 Å beneath it as cut"]}, "method": {"name": "r²SCAN on a slab", "program": "dft"}, "notes": ["The slab's two sides differ, so its energy and stress are their means, and any pair of numbers is in the order of the terminations.", "The slab is bare and stoichiometric. A learned potential (PET-OMat) chose its cut.", "The values leave out spin–orbit coupling.", "The remaining notes are on the crystal's structure and ground state.", "r²SCAN puts the magnetic metals Cr, Fe and Co too low in energy beside many of their compounds, so one that has been made can seem unstable, most of all where that element is among its competing phases.", "In an intermetallic compound, boride, carbide or silicide of a transition metal, the gap in r²SCAN can be too wide as well as too narrow."], "caution": "Some of these results are doubtful; see the notes after them.", "values": {"mean_surface_energy_J_per_m2": null, "ionisation_energy_eV": null, "electron_affinity_eV": null}, "structure": {"cell": {"a": 4.088, "c": 5.794}, "sites": [["Ti", "2g", 0, 0.5, 0.2406], ["Mn", "1a", 0, 0, 0], ["Mn", "1c", 0.5, 0.5, 0.5], ["Co", "1b", 0.5, 0.5, 0], ["Ir", "1d", 0, 0, 0.5], ["Si", "2g", 0, 0.5, 0.7555]], "relaxed_in": "r²SCAN", "starting_structure": "a calculated one from the Open Quantum Materials Database", "slab": {"atoms": 32, "thickness_A": 23.2, "surface_cell": {"a": 4.09, "b": 4.09, "gamma": 90.0}}}, "ground_state": {"method": "r²SCAN", "program": "dft", "energy_above_hull_meV_per_atom": 94, "magnetic_order": "none"}, "notes_on_the_results": {"notes": ["As cut, the slab seems to have an electric field inside, from a polar cut or from charge that passes between its sides, and it wasn't relaxed. Another termination of this face needn't have one. Such a field tilts a slab's levels, and makes its energy depend on its thickness. So its figures are unreliable, and none is given as a value.", "The cut breaks 12.0 Co–Si (2.49 Å), 12.0 Mn–Si (2.49 Å), 12.0 Ti–Co (2.47 Å), 12.0 Ti–Mn (2.47 Å) and 12.0 Ti–Si (2.81 Å) bonds per nm², besides 6.0 Mn–Co (2.90 Å) and 6.0 Mn–Ir (2.90 Å) contacts, for the two new faces together."], "on_the_method": {"known_error": "None applies, since it gives no value."}}, "run_times": {"this_property": ["The learned potential PET-OMat, first guess at the structure, which DFT may not use (8 atoms): 8 s on 4 vCPUs (AMD EPYC).", "The learned potential PET-OMat, screening and relaxations of candidate slabs, 3 runs (at most 128 atoms): from 24 s (1 face) to 5.4 min (13 faces) on 16 vCPUs (AMD EPYC), summing to 6.4 min.", "r²SCAN single point, 14 runs (cell with vacuum): from 17 s (32 atoms, 49 k-points) to 2.8 min (32 atoms, 196 k-points) on 16 vCPUs, summing to 22 min.", "r²SCAN single point, 9 runs: from 19 s (8 atoms, 294 k-points) to 2.4 min (8 atoms, 2,240 k-points) on 4 vCPUs (Intel Xeon), summing to 10 min.", "r²SCAN relaxation in a fixed cell, 9 runs (cell with vacuum): from 26 s (32 atoms, 24 k-points, 6 steps) to 5.3 min (48 atoms, 54 k-points, 5 steps) on 16 vCPUs, summing to 14 min.", "HSE06 single point with band energies (8 atoms, 245 k-points, bands at 3 k-points): 28 s on 16 vCPUs (Intel Xeon).", "r²SCAN single point with band energies (8 atoms, 245 k-points, bands at 1 k-point): 11 s on 4 vCPUs (Intel Xeon).", "HSE06 single point, 3 runs (cell with vacuum): from 47 s (24 atoms, 25 k-points) to 4.5 min (32 atoms, 15 k-points) on 16 vCPUs, summing to 8.3 min.", "Together these used 14 vCPU-hours.", "These runs were for 4 cuts of its faces together."]}}